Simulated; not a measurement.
{"material": "amorphous SiO₂/largely crystalline HfO₂ with an oxide layer of Rb, at 10.9×10¹⁴ cations/cm²", "family": "thinner and thicker dipole layers between amorphous silica and largely crystalline hafnia", "design": {"dopant": "Rb", "codopant": null, "share": 50, "cations": 12}, "added_cations_1e14_per_cm2": {"Rb": 10.88}, "method": "Learned potentials made this structure. NEP89 quenched the two films, and PET-MAD relaxed them, and then, with every mass set to 25 u, melted the middle of the stack at 5000 K, held it at 3200 K for 4.5 ps, cooled it to 1400 K in 9 ps and then to 100 K, and relaxed it. r²SCAN at 500 eV (PAW, Γ point, dipole correction) then relaxed it for up to 12 steps, towards 0.12 eV/Å. Atoms tagged 0 stayed where the potentials put them, and those tagged 2 moved as one body. The undoped stacks' and crystalline oxides' values were calculated beforehand in the DFT code, with the same PAW files. A threshold shift is the vacuum step of a blank, which is the same stack with a layer of HfO₂, less this stack's. The blank's layer has as many cations as this one. What HSE06 adds to the blank is taken from a blank with eight. No cell was tested for whether bonds still join the silica to the hafnia.", "check_against_measurements": "At this dose the method failed its check. With La, Al and Y, mean shifts from the blank were 0.37 V off, where predicting no shift gives 0.29, though the three came out in the measured order. From the stack with no layer, which wasn't the check's zero, they were 0.20 V off. The measured values were interpolated or scaled from other doses, and the other elements and quantities are unchecked at this one. No measured shift was compared for Rb.", "limits": "There is no silicon channel, gate metal or fixed charge, and the layer was put at the interface by hand. The potentials have no explicit long-range electrostatics. PET-MAD's energies favour large dipoles more than r²SCAN's do, so it probably exaggerates differences between layers. The slab's free faces can set its gap. The melt's height is fixed by an assumed volume for each oxide, which the added thickness mostly repeats.", "note": "This is one small glass. Its step scatters from glass to glass by 0.6 to 1.2 V, depending on the layer, so only the mean of many is a prediction. A state's shares are as the DFT code divides it among the atoms, and another division would give other shares.", "zero_of_the_shifts": "The blank only adds HfO₂ to HfO₂, which should shift nothing, yet its vacuum step lies 0.41 ± 0.05 V from that of the stack with no layer, for an unknown cause. So the zero of these shifts is unsure by about that much, and those from the blank were mostly more negative than the measured ones.", "threshold_shift_of_all_cells_V": {"mean": -2.973, "standard_error": 0.124, "cells": 98, "mean_from_the_stack_with_no_layer": -2.576}, "r2SCAN": {"vacuum_step_hafnia_less_silica_eV": -0.869, "slab_gap_eV": 3.678, "highest_filled_state_shares": {"O": 0.92, "Si": 0.06, "Hf": 0.0, "Rb": 0.02}, "lowest_empty_state_shares": {"O": 0.42, "Si": 0.01, "Hf": 0.24, "Rb": 0.33}, "threshold_shift_V": -0.887, "largest_force_left_eV_per_angstrom": 0.111, "dopants": {"Rb": {"effective_coordination_number": 4.99, "oxygen_bond_angstrom": 2.918, "share_of_its_oxygens_on_Si": 0.63, "share_of_its_oxygens_on_Hf": 0.46}}, "Si_O_Si_bridges": 43, "oxygens_on_one_Si": 10, "O_O_bonds": 0}, "structure_from_the_learned_potentials": {"cell_angstrom": [10.5, 10.5, 31.0], "elements": "O O O O O O O O O Si O O Si Si O Si Si Si O O O O O O O Si O O O O O Si O O O O O O O O O O Si Si Si O Si O O O Si O O O Si Si O O Si Si Si O Si O Si Si O O Si O Si Si O Hf O O Hf Hf Hf O O Hf Hf O O O O Hf O O O O Hf Hf Hf Hf Hf O O O O Hf Hf O O O Hf O Hf O O O Hf Hf O O Hf O O Hf O Hf O O O Hf Hf O O O O O O Hf O O O O O O O O O O Rb O Rb Rb Rb O Rb O Rb Rb Rb Rb O Rb O Rb O Rb", "tags": "011011101101010001010010001001110010000111001101111111010001000001001111211122121221111211221111112221122222122211212222221212211111221222121111111111111111111111", "positions_angstrom": [[2.528, 2.356, 7.832], [2.649, 7.699, 11.023], [6.418, 6.24, 14.725], [9.384, 2.866, 5.559], [0.413, 1.812, 12.783], [7.7, 4.249, 11.816], [6.088, 2.685, 13.328], [5.701, 1.542, 8.217], [4.081, 1.714, 10.264], [2.074, 8.464, 9.805], [9.777, 0.232, 5.829], [9.798, 3.131, 10.779], [1.121, 2.605, 8.606], [1.541, 0.764, 13.322], [4.651, 5.591, 5.289], [5.046, 5.304, 8.444], [5.757, 1.38, 6.604], [9.719, 9.675, 9.873], [10.267, 6.33, 7.645], [0.942, 9.935, 13.903], [6.161, 8.542, 7.947], [0.676, 4.146, 8.449], [4.128, 2.103, 16.427], [8.3, 8.687, 6.277], [2.06, 7.514, 8.43], [2.782, 2.344, 6.213], [1.949, 0.444, 16.793], [6.246, 7.569, 5.504], [6.214, 5.723, 7.412], [10.098, 5.213, 12.458], [2.669, 10.022, 9.527], [9.237, 4.587, 11.311], [2.756, 3.814, 5.526], [6.211, 10.37, 6.13], [6.554, 2.132, 10.685], [10.495, 1.789, 7.765], [9.468, 9.701, 8.283], [2.093, 6.323, 6.12], [4.251, 1.66, 5.991], [5.907, 8.895, 10.567], [1.55, 2.019, 10.047], [7.2, 6.999, 10.022], [6.706, 8.83, 6.45], [8.045, 3.649, 6.146], [2.688, 0.887, 10.41], [9.915, 0.613, 10.539], [3.29, 5.213, 6.108], [7.301, 7.882, 12.742], [0.484, 8.746, 10.098], [4.75, 6.653, 9.288], [2.623, 1.754, 16.041], [5.311, 3.984, 9.354], [8.587, 9.052, 10.846], [8.361, 1.729, 12.456], [1.117, 7.121, 7.159], [7.091, 2.75, 12.122], [1.428, 1.684, 5.565], [7.371, 4.934, 5.317], [9.78, 4.975, 8.411], [9.774, 1.772, 11.645], [6.162, 5.963, 5.806], [6.855, 2.518, 6.169], [9.676, 9.382, 6.713], [8.59, 4.231, 7.586], [10.389, 1.69, 6.133], [5.909, 7.784, 9.341], [3.717, 4.89, 7.638], [0.492, 8.458, 6.467], [7.301, 8.171, 11.165], [9.322, 5.399, 9.887], [5.408, 2.357, 9.584], [6.069, 7.568, 13.846], [3.616, 9.071, 25.711], [0.454, 4.143, 20.265], [0.084, 0.097, 22.038], [6.227, 6.053, 19.518], [1.867, 2.671, 25.28], [1.868, 7.92, 25.278], [0.416, 1.622, 17.76], [7.119, 6.63, 25.647], [3.705, 6.009, 21.784], [3.616, 5.256, 24.18], [5.368, 7.919, 25.279], [1.018, 0.542, 19.597], [7.158, 2.562, 21.328], [6.86, 8.511, 18.163], [7.14, 5.611, 22.122], [0.121, 0.006, 24.179], [10.344, 2.624, 21.526], [10.253, 3.262, 18.683], [0.115, 3.821, 25.704], [5.366, 9.386, 23.891], [1.684, 1.396, 21.41], [5.568, 1.357, 21.545], [5.57, 6.657, 21.286], [0.013, 9.266, 20.198], [8.127, 6.849, 18.819], [4.651, 7.641, 13.21], [0.118, 6.632, 25.647], [3.619, 1.381, 25.653], [1.868, 4.135, 23.889], [6.121, 7.222, 16.558], [6.876, 9.51, 19.949], [8.87, 9.39, 23.887], [1.87, 1.408, 23.699], [8.871, 6.661, 23.692], [8.867, 2.669, 25.273], [0.118, 9.073, 25.704], [8.789, 1.394, 21.596], [7.115, 3.82, 25.7], [5.364, 1.407, 23.693], [7.119, 1.38, 25.644], [8.97, 6.453, 21.68], [1.827, 6.838, 21.414], [5.367, 6.658, 23.695], [1.899, 8.434, 20.233], [5.366, 2.67, 25.274], [8.867, 4.138, 23.885], [8.873, 1.41, 23.691], [0.117, 5.255, 24.178], [1.87, 6.657, 23.695], [7.118, 0.003, 24.178], [3.584, 0.729, 21.84], [3.618, 3.822, 25.706], [10.44, 7.864, 21.672], [7.117, 5.255, 24.178], [3.618, 0.004, 24.184], [0.233, 5.357, 22.063], [9.293, 1.165, 16.938], [6.259, 8.702, 15.104], [5.337, 8.548, 20.805], [5.771, 0.692, 19.698], [1.87, 9.384, 23.887], [8.869, 7.922, 25.275], [7.005, 0.051, 22.046], [3.617, 6.63, 25.65], [0.118, 1.38, 25.65], [5.365, 4.136, 23.884], [1.646, 5.69, 19.827], [7.118, 9.071, 25.704], [7.732, 6.057, 17.081], [8.729, 0.054, 20.069], [4.299, 6.824, 16.843], [9.156, 5.461, 19.91], [6.538, 1.063, 15.827], [2.542, 1.531, 14.38], [3.597, 9.849, 18.732], [4.315, 4.394, 14.432], [9.344, 9.407, 15.587], [2.503, 0.523, 11.976], [3.806, 4.278, 18.458], [7.901, 7.868, 20.726], [1.505, 6.917, 17.539], [7.509, 3.305, 18.621], [8.693, 4.47, 14.754], [2.366, 5.096, 10.857], [1.547, 2.894, 16.548], [3.181, 8.878, 15.055], [2.17, 3.022, 20.451], [5.153, 0.062, 12.585], [9.756, 8.143, 18.694], [0.383, 7.704, 12.609]]}, "structure_after_r2SCAN": {"cell_angstrom": [10.5, 10.5, 31.0], "elements": "O O O O O O O O O Si O O Si Si O Si Si Si O O O O O O O Si O O O O O Si O O O O O O O O O O Si Si Si O Si O O O Si O O O Si Si O O Si Si Si O Si O Si Si O O Si O Si Si O Hf O O Hf Hf Hf O O Hf Hf O O O O Hf O O O O Hf Hf Hf Hf Hf O O O O Hf Hf O O O Hf O Hf O O O Hf Hf O O Hf O O Hf O Hf O O O Hf Hf O O O O O O Hf O O O O O O O O O O Rb O Rb Rb Rb O Rb O Rb Rb Rb Rb O Rb O Rb O Rb", "tags": "011011101101010001010010001001110010000111001101111111010001000001001111211122121221111211221111112221122222122211212222221212211111221222121111111111111111111111", "positions_angstrom": [[2.528, 2.356, 7.832], [2.638, 7.758, 11.054], [6.867, 6.153, 14.722], [9.384, 2.866, 5.559], [0.486, 1.684, 12.883], [7.828, 4.169, 11.855], [6.198, 2.572, 13.287], [5.701, 1.542, 8.217], [4.127, 1.646, 10.274], [2.032, 8.452, 9.81], [9.777, 0.232, 5.829], [9.944, 3.089, 10.851], [1.121, 2.605, 8.606], [1.688, 0.669, 13.374], [4.651, 5.591, 5.289], [5.046, 5.304, 8.444], [5.757, 1.38, 6.604], [9.733, 9.664, 9.868], [10.267, 6.33, 7.645], [1.169, 9.829, 14.008], [6.161, 8.542, 7.947], [0.676, 4.146, 8.449], [4.706, 1.813, 16.138], [8.3, 8.687, 6.277], [2.06, 7.514, 8.43], [2.782, 2.344, 6.213], [2.481, 0.326, 16.779], [6.246, 7.569, 5.504], [6.214, 5.723, 7.412], [10.22, 5.212, 12.451], [2.566, 10.022, 9.488], [9.345, 4.543, 11.333], [2.756, 3.814, 5.526], [6.211, 10.37, 6.13], [6.627, 2.131, 10.629], [10.495, 1.789, 7.765], [9.468, 9.701, 8.283], [2.093, 6.323, 6.12], [4.251, 1.66, 5.991], [5.857, 8.893, 10.58], [1.609, 2.046, 10.043], [7.239, 7.062, 10.008], [6.706, 8.83, 6.45], [8.045, 3.649, 6.146], [2.698, 0.868, 10.396], [10.104, 0.558, 10.561], [3.29, 5.213, 6.108], [7.342, 7.923, 12.721], [0.414, 8.619, 10.07], [4.768, 6.644, 9.307], [3.147, 1.601, 15.96], [5.296, 3.973, 9.357], [8.52, 9.189, 10.82], [8.453, 1.634, 12.4], [1.117, 7.121, 7.159], [7.19, 2.669, 12.079], [1.428, 1.684, 5.565], [7.371, 4.934, 5.317], [9.78, 4.975, 8.411], [9.91, 1.705, 11.68], [6.162, 5.963, 5.806], [6.855, 2.518, 6.169], [9.676, 9.382, 6.713], [8.59, 4.231, 7.586], [10.389, 1.69, 6.133], [5.91, 7.792, 9.347], [3.717, 4.89, 7.638], [0.492, 8.458, 6.467], [7.288, 8.235, 11.155], [9.319, 5.337, 9.9], [5.424, 2.342, 9.59], [6.251, 7.425, 13.903], [4.112, 8.865, 25.793], [1.027, 3.947, 20.392], [0.582, -0.123, 22.105], [6.707, 5.785, 19.607], [2.364, 2.465, 25.363], [2.364, 7.714, 25.36], [1.078, 1.514, 17.848], [7.615, 6.424, 25.729], [4.201, 5.779, 21.882], [4.113, 5.05, 24.262], [5.864, 7.713, 25.361], [1.537, 0.346, 19.624], [7.652, 2.295, 21.366], [7.326, 8.271, 18.228], [7.637, 5.364, 22.21], [0.617, -0.2, 24.262], [10.796, 2.377, 21.498], [11.001, 3.255, 18.654], [0.611, 3.615, 25.786], [5.862, 9.18, 23.973], [2.198, 1.134, 21.472], [6.056, 1.112, 21.615], [6.068, 6.416, 21.387], [0.518, 9.024, 20.245], [8.572, 6.571, 18.891], [4.799, 7.264, 13.347], [0.614, 6.426, 25.729], [4.115, 1.175, 25.735], [2.364, 3.929, 23.971], [6.562, 7.044, 16.598], [7.348, 9.252, 20.039], [9.366, 9.184, 23.969], [2.366, 1.202, 23.781], [9.367, 6.455, 23.775], [9.364, 2.463, 25.356], [0.614, 8.867, 25.787], [9.279, 1.128, 21.677], [7.611, 3.613, 25.782], [5.86, 1.201, 23.775], [7.615, 1.174, 25.726], [9.456, 6.199, 21.75], [2.331, 6.673, 21.513], [5.864, 6.452, 23.777], [2.433, 8.333, 20.458], [5.862, 2.464, 25.356], [9.363, 3.932, 23.968], [9.369, 1.204, 23.773], [0.613, 5.049, 24.261], [2.366, 6.451, 23.777], [7.614, -0.203, 24.26], [4.075, 0.482, 21.955], [4.114, 3.616, 25.788], [10.899, 7.632, 21.705], [7.613, 5.049, 24.26], [4.114, -0.202, 24.266], [0.733, 5.142, 22.149], [9.911, 1.092, 17.106], [6.379, 8.552, 15.158], [5.815, 8.294, 20.888], [6.217, 0.411, 19.784], [2.366, 9.178, 23.969], [9.365, 7.716, 25.357], [7.492, -0.191, 22.126], [4.113, 6.424, 25.732], [0.614, 1.174, 25.732], [5.861, 3.93, 23.966], [2.16, 5.541, 19.916], [7.614, 8.865, 25.786], [8.209, 5.868, 17.097], [9.219, -0.214, 20.147], [4.802, 6.489, 16.924], [9.646, 5.212, 19.972], [7.1, 0.892, 15.494], [2.768, 1.453, 14.327], [4.095, 9.425, 18.682], [4.624, 4.36, 14.529], [9.927, 9.173, 16.141], [2.528, 0.465, 11.947], [4.458, 4.164, 18.669], [8.36, 7.593, 20.786], [1.509, 5.56, 17.273], [8.183, 2.944, 18.638], [8.848, 4.283, 14.682], [2.553, 5.142, 11.04], [2.226, 2.811, 16.598], [3.299, 8.49, 15.202], [2.715, 2.812, 20.608], [5.09, -0.008, 12.747], [10.254, 7.868, 18.764], [0.195, 7.793, 12.626]]}, "run_times": ["melt and quench of 2 cells with the learned potential PET-MAD, 64 runs (162 atoms): 3,650 to 7,437 s each on 4 vCPUs (AMD EPYC).", "r²SCAN relaxation, 106 runs (162 atoms): 187 to 972 s each on 16 vCPUs (AMD EPYC, Intel Xeon).", "HSE06 single point, 4 runs (162 atoms): 448 to 1,031 s each on 16 vCPUs (AMD EPYC, Intel Xeon).", "r²SCAN relaxation (162 atoms): 435 s on 16 vCPUs (AMD EPYC)."]}